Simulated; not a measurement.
{"formula": "Sc6Ni2Rh", "space_group": "Immm", "property": "Bader charges", "method": {"name": "r²SCAN, with Bader's analysis of the density", "program": "our DFT code", "known_error": "In our tests on over 100 crystals, our DFT code's and VASP's mean charges of an element differed by 0.01 e in the median, and by about 0.3 e at most, in perchlorates, where our DFT code's match a calculation with all the electrons."}, "notes": ["Sites are numbered by element in the order of the structure's list, and are given only where an element's atoms differ by 0.05 e or more.", "A Bader charge is not an oxidation state: in a salt it's usually smaller, and in an alloy it also counts how the atoms share the space.", "Our own script averages the atoms' charges, and gives any maximum of the density on a bond between two like atoms of a non-metal or metalloid to those atoms.", "Electrons between the atoms, as in an electride, count as an atom's unless the density has a maximum there."], "structure": {"cell": {"a": 8.586, "b": 8.763, "c": 9.031}, "sites": [["Sc", "8l", 0, 0.1736, 0.2013], ["Sc", "8m", 0.3218, 0, 0.2623], ["Sc", "8n", 0.3081, 0.258, 0], ["Ni", "4e", 0.1509, 0, 0], ["Ni", "4g", 0, 0.3742, 0], ["Rh", "2b", 0, 0.5, 0.5], ["Rh", "2c", 0.5, 0.5, 0]], "relaxed_in": "r²SCAN", "starting_structure": "a calculated one from the Alexandria database"}, "values": {"mean_charges_e": {"Sc": 1.21, "Ni": -1.91, "Rh": -2.96}, "charges_of_unlike_sites_e": {"Sc1": 1.24, "Sc2": 1.23, "Sc3": 1.17, "Ni1": -1.83, "Ni2": -1.99, "Rh1": -2.83, "Rh2": -3.08}, "mean_basin_volumes_Å3": {"Sc": 13.9, "Ni": 23.4, "Rh": 35.5}, "electrons_outside_the_atoms_per_formula_unit": 0.5}, "ground_state": {"method": "r²SCAN", "program": "our DFT code", "energy_above_hull_meV_per_atom": 10, "magnetic_order": "none"}, "notes_on_the_results": {"notes": ["The density has maxima away from the nuclei, whose 0.50 electrons per formula unit belong to no atom.", "The basins leave out 2% of the cell, where the density is under 0.001 electrons per bohr³ or belongs to no atom."]}, "run_times": {"this_property": ["Our DFT code, r²SCAN single point with Bader charges (18 atoms, 256 k-points): 25 s on 16 vCPUs (Intel Xeon)."]}}